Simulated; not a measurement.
{"formula": "BaCuTeF", "space_group": "P4/nmm", "property": "relaxed structure and ground state", "method": {"name": "PBE+D3", "program": "dft", "in_general": "The crystal is relaxed with density functional theory in a plane-wave PAW code, using PBE+D3, with spin. That is PBE, a GGA functional, with the D3(BJ) correction for dispersion forces. DFT starts from a learned potential's guess (PET-MAD or PET-OMat) where that lies near the starting structure, and from the starting structure too where the guess goes far. A few collinear magnetic orders are tried wherever a moment survives, and the relaxation keeps the starting symmetry unless such an order lowers it. All this is at 0 K, for perfectly ordered crystals, without zero-point energy, spin–orbit coupling or a Hubbard U.", "caveats": ["Spin–orbit coupling, which is left out, may narrow this gap. In our tests on 257 tellurides, pooled over methods from PBE and r²SCAN to hybrids and G₀W₀, it took 0.2 eV off the gap in the median, and up to 0.6."]}, "structure": {"origin_choice": 2, "cell": {"a": 4.384, "c": 9.323}, "sites": [["Ba", "2c", 0.25, 0.25, 0.3404], ["Cu", "2a", 0.75, 0.25, 0], ["Te", "2c", 0.25, 0.25, 0.8381], ["F", "2b", 0.75, 0.25, 0.5]], "relaxed_in": "PBE+D3", "starting_structure": "a calculated one from the Materials Project", "before_relaxation": {"space_group": "P4/nmm", "origin_choice": 2, "cell": {"a": 4.449, "c": 9.527}, "sites": [["Ba", "2c", 0.25, 0.25, 0.3412], ["Cu", "2a", 0.75, 0.25, 0], ["Te", "2c", 0.25, 0.25, 0.8409], ["F", "2b", 0.75, 0.25, 0.5]]}}, "values": {"volume_Å3_per_atom": 22.4, "density_g_per_cm3": 6.44, "formation_energy_eV_per_atom": -1.94, "band_gap_eV": 0.93, "least_direct_gap_eV": 0.93, "magnetic_order": "none"}, "notes_on_the_results": {"notes": ["Relaxed BaCuTeF: space group P4/nmm, 8 atoms in the primitive cell, 22.40 Å³ per atom, 6.44 g/cm³", "Neighbours: Ba has 4 F at 2.65 Å and 4 Te at 3.52 Å [BaF₄Te₄ square antiprism]. Cu has 4 Te at 2.66 Å and 4 Cu at 3.10 Å [CuTe₄ tetrahedron]. Te has 4 Cu at 2.66 Å and 4 Ba at 3.52 Å. F has 4 Ba at 2.65 Å. The shortest Ba–Cu distance is 3.86 Å.", "Formation energy: −1.940 eV per atom, from bcc Ba (space group Im-3m), fcc Cu (space group Fm-3m), trigonal Te (space group P3_121) and F₂ molecules.", "Magnetism: no moments survive from a start with parallel spins.", "Band gap (PBE+D3): 0.93 eV, direct, at Γ. Spin–orbit coupling, which is left out, may narrow this gap. In our tests on 257 tellurides, pooled over methods from PBE and r²SCAN to hybrids and G₀W₀, it took 0.2 eV off the gap in the median, and up to 0.6."]}, "run_times": {"this_calculation": ["PBE+D3 single point, 3 runs (8 atoms): from 7 s (75 k-points, spin-polarised) to 10 s (216 k-points) on 4 vCPUs (AMD EPYC), summing to 27 s.", "PBE+D3 relaxation (8 atoms, 100 k-points, 6 steps): 10 s on 4 vCPUs (AMD EPYC).", "PBE+D3 single point with band energies, 4 runs (8 atoms, 128 k-points): from 5 s (bands at 6 k-points) to 10 s (bands at 72 k-points) on 4 vCPUs (AMD EPYC), summing to 26 s.", "s-dftd3, D3 dispersion energies at several volumes (8 atoms): 1 s on 4 vCPUs (Intel Xeon).", "Together these used 4.3 vCPU-minutes."]}}